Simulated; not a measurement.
{"formula": "Ag2(SH)Cl", "space_group": "P4mm", "property": "spin–orbit splittings at the band edges", "method": {"name": "r²SCAN with spin–orbit coupling", "program": "dft", "known_error": "In our tests on 11 semiconductors with no atom heavier than tellurium, r²SCAN's split-off energies were typically 5% under the measured ones (in Carrier and Wei, arXiv:cond-mat/0403409), while its gaps are usually too narrow, and its spin splittings have had only one test against measurement (Sakano et al., arXiv:1205.3005)."}, "notes": ["The bands, and so the gap, were made self-consistent with spin–orbit coupling, with no atom moved.", "The remaining notes are on the crystal's structure and ground state.", "r²SCAN+rVV10 puts Cu's and Ag's filled d levels too high, so such a compound's gap is typically 0.6 to 1.1 eV too narrow, and can close."], "caution": "The crystal's structure or ground state is in some doubt; see the notes after the results.", "structure": {"cell": {"a": 4.885, "c": 3.796}, "sites": [["Ag", "2c", 0.5, 0, 0], ["H", "1a", 0, 0, 0.4865], ["S", "1a", 0, 0, 0.1327], ["Cl", "1b", 0.5, 0.5, 0.6001]], "relaxed_in": "r²SCAN+rVV10", "starting_structure": "a calculated one from the Alexandria database"}, "values": {"r²SCAN_gap_without_the_coupling_eV": 1.56, "r²SCAN_gap_with_the_coupling_eV": 1.49, "valence_top_at": "M", "conduction_bottom_at": "Γ", "valence_spin_splitting_meV": 0, "valence_spin_splitting_coefficient_α_eV_Å": "under 0.05", "conduction_spin_splitting_meV": 0, "conduction_spin_splitting_coefficient_α_eV_Å": "under 0.05"}, "ground_state": {"method": "r²SCAN+rVV10", "program": "dft", "energy_above_hull_meV_per_atom": 37, "magnetic_order": "none"}, "notes_on_the_results": {"notes": ["Without the coupling, neither edge is a threefold level that lies clear of the other bands, so no split-off energy is given.", "Spins at the valence edge: the band's two branches lie within 1 meV of each other. Near M they have no splitting that is linear in k, or one with a coefficient under 0.05 eV Å. The fit gives about 0.006, which is too small to be resolved here.", "Spins at the conduction edge: the band's two branches lie within 1 meV of each other. Near Γ they have no splitting that is linear in k, or one with a coefficient under 0.05 eV Å.", "The remaining notes are on the crystal's structure and ground state.", "The crystal's relaxation moved far from the starting structure."]}, "run_times": {"this_property": ["r²SCAN single point, 2 runs (5 atoms): 6 s (96 k-points) and 7 s (432 k-points) on 4 vCPUs (Intel Xeon).", "r²SCAN single point with band energies, 3 runs (5 atoms, 96 k-points): from 6 s (bands at 11 k-points) to 13 s (bands at 88 k-points) on 4 vCPUs (Intel Xeon), summing to 25 s.", "r²SCAN+SOC single point with band energies (5 atoms, 96 k-points, with a search for the band edges over many further k-points): 13 s on 16 vCPUs (Intel Xeon).", "Together these used 6.0 vCPU-minutes."]}}